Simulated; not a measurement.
{"material": "amorphous SiO₂/largely crystalline HfO₂ with an oxide layer of 50% Hg and 50% Yb", "family": "dipole layers between amorphous silica and largely crystalline hafnia", "design": {"dopant": "Yb", "codopant": "Hg", "share": 50}, "added_cations_1e14_per_cm2": {"Hg": 3.63, "Yb": 3.63}, "method": "Learned potentials made this structure. NEP89 quenched the two films, and PET-MAD relaxed them, and then, with every mass set to 25 u, melted the middle of the stack at 5000 K, held it at 3200 K for 4.5 ps, cooled it to 1400 K in 9 ps and then to 100 K, and relaxed it. r²SCAN in VASP at 420 eV (PAW, Γ point, dipole correction) then relaxed it for up to 12 steps, towards 0.12 eV/Å. Atoms tagged 0 stayed where the potentials put them, and those tagged 2 moved as one body. A threshold shift is the vacuum step of a blank, which is the same stack with a layer of HfO₂, less this stack's. The learned potential is poor for open 4f shells, so it melted Lu in place of Yb, and only the DFT relaxation tells the two apart. There Yb is trivalent, with its 4f electrons held in the core, so their levels are left out of the gap. Our DFT code has no PAW file of Eu, Gd or Yb with 4f in the core, so VASP calculated these cells. The undoped ones are our DFT code's.", "check_against_measurements": "This method missed its check: for six elements, differences between mean shifts were 0.32 V off, where 0.25 was allowed and predicting no change gives 0.44. That supports a large change's direction, and not its size. The other quantities are unchecked. No measured shift was compared for Hg. No measured shift was compared for Yb.", "limits": "There is no silicon channel, gate metal or fixed charge, and the layer was put at the interface by hand. The potentials have no explicit long-range electrostatics. PET-MAD's energies favour large dipoles more than r²SCAN's do, so it probably exaggerates differences between layers. The slab's free faces can set its gap. The melt's height is fixed by an assumed volume for each oxide, which the added thickness mostly repeats.", "note": "This is one small glass. Its step scatters from glass to glass by 0.6 to 1.2 V, depending on the layer, so only the mean of many is a prediction. A state's shares are of its weight inside VASP's PAW spheres, and another division would give other shares.", "zero_of_the_shifts": "The blank only adds HfO₂ to HfO₂, which should shift nothing, yet its vacuum step lies 0.26 ± 0.05 V from that of the stack with no layer, for an unknown cause. So the zero of these shifts is unsure by about that much, and those from the blank were mostly more negative than the measured ones.", "r2SCAN": {"vacuum_step_hafnia_less_silica_eV": -2.092, "slab_gap_eV": 1.571, "highest_filled_state_shares": {"Si": 0.0, "O": 0.82, "Hf": 0.02, "Hg": 0.13, "Yb": 0.03}, "lowest_empty_state_shares": {"Si": 0.01, "O": 0.46, "Hf": 0.06, "Hg": 0.44, "Yb": 0.03}, "threshold_shift_V": -0.05, "largest_force_left_eV_per_angstrom": 0.798, "dopants": {"Hg": {"effective_coordination_number": 2.76, "oxygen_bond_angstrom": 2.147, "share_of_its_oxygens_on_Si": 0.5, "share_of_its_oxygens_on_Hf": 0.5}, "Yb": {"effective_coordination_number": 5.11, "oxygen_bond_angstrom": 2.206, "share_of_its_oxygens_on_Si": 0.32, "share_of_its_oxygens_on_Hf": 0.74}}, "Si_O_Si_bridges": 42, "oxygens_on_one_Si": 12, "O_O_bonds": 0}, "structure_from_the_learned_potentials": {"cell_angstrom": [10.5, 10.5, 29.0], "elements": "Si Si O O O Si O Si Si O O Si O O Si O O O O O O Si O O Si Si Si Si O O O Si O O O O Si O Si O O O O O Si O O O Si O O Si O Si O O Si O O O Si O Si O O O O O Si O Si O Hf O Hf O O O O O O O O O Hf Hf Hf Hf O O O O O O O Hf Hf Hf O O O O O Hf Hf O O O O Hf O Hf O O O Hf O Hf Hf O Hf O O Hf O O O O Hf Hf Hf O Hf O O O O O Hf O Hf O O O Hg O O Hg O Yb Hg O O Yb O O Yb Hg O O O Yb", "tags": "110100111011100001001011010000100110001000000011011111000101111100111011111111111121212121222112112221222221222212122122121212212121112121111222111111111111111111", "positions_angstrom": [[1.978, 8.236, 12.221], [5.776, 7.574, 9.477], [6.332, 1.3, 5.162], [1.752, 3.248, 11.215], [5.314, 8.679, 8.369], [4.929, 1.329, 6.016], [4.442, 3.909, 10.931], [8.433, 4.285, 10.53], [1.569, 0.735, 12.474], [9.841, 3.925, 6.889], [5.603, 5.35, 12.931], [10.269, 7.231, 14.979], [9.546, 3.221, 11.02], [1.359, 10.039, 5.408], [8.41, 9.022, 7.356], [3.289, 8.158, 5.589], [5.456, 6.79, 6.385], [9.088, 5.748, 10.99], [3.045, 9.826, 7.601], [9.927, 9.384, 6.927], [4.582, 6.63, 9.965], [8.284, 3.799, 7.351], [3.008, 0.873, 11.712], [1.299, 9.635, 12.776], [10.483, 0.13, 6.054], [9.789, 6.997, 11.814], [7.74, 1.018, 5.936], [6.879, 6.454, 7.08], [4.402, 2.863, 6.096], [0.426, 1.409, 6.924], [0.466, 1.137, 11.28], [3.821, 6.833, 6.368], [3.861, 0.31, 5.325], [3.889, 9.438, 15.347], [5.339, 2.78, 13.128], [8.003, 7.577, 6.751], [0.567, 2.962, 7.315], [3.082, 6.84, 7.846], [0.455, 2.604, 10.536], [7.867, 2.301, 6.923], [8.279, 9.181, 8.948], [9.19, 0.723, 5.182], [6.716, 6.516, 8.699], [3.444, 5.372, 5.741], [4.472, 10.071, 8.375], [1.948, 3.514, 6.741], [8.974, 8.121, 15.532], [4.556, 0.002, 9.931], [2.856, 9.693, 5.971], [0.844, 7.328, 11.464], [7.081, 3.949, 11.332], [3.515, 5.828, 9.047], [6.508, 8.335, 10.677], [5.634, 3.971, 12.078], [8.104, 3.951, 8.942], [0.556, 2.949, 8.933], [3.469, 4.04, 6.691], [3.098, 8.77, 11.15], [7.447, 10.14, 6.718], [9.805, 6.822, 13.442], [2.906, 4.351, 11.305], [4.883, 9.982, 12.734], [5.073, 9.276, 14.205], [2.763, 7.376, 13.329], [3.98, 4.497, 8.196], [5.157, 0.792, 7.549], [2.423, 5.403, 10.142], [7.808, 0.188, 11.041], [3.964, 10.131, 11.392], [7.414, 4.981, 6.655], [7.917, 9.177, 10.538], [8.971, 8.336, 11.427], [7.132, 1.83, 19.121], [8.56, 0.267, 19.361], [5.413, 7.013, 18.187], [1.257, 3.633, 17.722], [2.29, 8.249, 20.247], [5.698, 5.53, 19.72], [0.005, 5.793, 15.747], [2.904, 0.485, 17.081], [9.79, 5.513, 19.39], [9.059, 3.176, 20.256], [2.302, 9.584, 23.83], [5.635, 8.37, 20.14], [2.3, 2.9, 22.304], [2.401, 1.92, 18.38], [5.8, 8.149, 22.31], [2.076, 9.036, 16.785], [4.05, 6.746, 21.824], [3.342, 4.742, 15.323], [9.302, 9.58, 23.834], [7.55, 9.268, 22.017], [2.3, 1.524, 23.776], [3.931, 3.164, 18.213], [3.927, 8.738, 17.974], [4.052, 0.235, 23.401], [0.795, 6.996, 19.592], [7.688, 4.942, 19.639], [2.301, 6.775, 23.779], [0.55, 9.268, 22.014], [0.553, 6.747, 21.823], [3.761, 5.868, 18.189], [0.55, 4.018, 22.011], [5.8, 2.901, 22.304], [7.552, 0.234, 23.402], [2.298, 4.333, 23.831], [7.549, 6.748, 21.823], [0.484, 9.739, 17.835], [4.049, 1.497, 21.82], [7.551, 5.484, 23.403], [0.553, 1.496, 21.818], [9.301, 2.9, 22.304], [7.492, 6.715, 18.581], [5.802, 4.329, 23.833], [5.884, 3.014, 20.232], [4.05, 5.484, 23.405], [7.552, 1.496, 21.819], [4.152, 6.112, 14.02], [0.551, 5.484, 23.402], [9.301, 6.771, 23.777], [0.166, 10.454, 19.637], [4.051, 4.018, 22.016], [2.332, 2.986, 20.241], [9.301, 8.15, 22.308], [1.892, 5.341, 19.826], [4.054, 9.27, 22.013], [9.301, 1.52, 23.773], [0.348, 1.776, 18.928], [2.302, 8.151, 22.307], [3.954, 9.655, 19.797], [0.552, 0.235, 23.4], [5.433, 6.336, 16.25], [3.961, 4.458, 19.66], [1.493, 7.284, 17.73], [5.8, 9.578, 23.838], [7.562, 3.613, 18.227], [9.301, 4.331, 23.831], [2.285, 0.295, 19.735], [5.065, 0.113, 16.83], [5.433, 7.742, 13.969], [0.421, 3.792, 19.601], [5.802, 1.518, 23.771], [7.551, 4.018, 22.014], [5.798, 6.77, 23.779], [7.19, 7.101, 15.629], [6.294, 10.005, 15.046], [1.746, 1.641, 13.778], [8.355, 0.711, 12.882], [4.804, 1.818, 15.707], [8.148, 10.173, 16.134], [8.778, 4.396, 15.587], [8.76, 1.105, 14.769], [5.206, 0.517, 18.983], [2.082, 5.345, 16.883], [2.993, 4.715, 12.864], [6.96, 1.117, 17.222], [7.643, 8.756, 19.409], [6.671, 2.88, 15.426], [9.684, 8.369, 20.116], [6.599, 8.979, 17.51], [1.029, 8.211, 15.271], [3.491, 2.785, 14.255]]}, "structure_after_r2SCAN": {"cell_angstrom": [10.5, 10.5, 29.0], "elements": "Si Si O O O Si O Si Si O O Si O O Si O O O O O O Si O O Si Si Si Si O O O Si O O O O Si O Si O O O O O Si O O O Si O O Si O Si O O Si O O O Si O Si O O O O O Si O Si O Hf O Hf O O O O O O O O O Hf Hf Hf Hf O O O O O O O Hf Hf Hf O O O O O Hf Hf O O O O Hf O Hf O O O Hf O Hf Hf O Hf O O Hf O O O O Hf Hf Hf O Hf O O O O O Hf O Hf O O O Hg O O Hg O Yb Hg O O Yb O O Yb Hg O O O Yb", "tags": "110100111011100001001011010000100110001000000011011111000101111100111011111111111121212121222112112221222221222212122122121212212121112121111222111111111111111111", "positions_angstrom": [[1.674, 8.14, 12.219], [5.748, 7.553, 9.468], [6.332, 1.3, 5.162], [1.747, 3.086, 11.159], [5.314, 8.679, 8.369], [4.929, 1.329, 6.016], [4.375, 3.868, 10.896], [8.325, 4.264, 10.522], [1.185, 0.606, 12.408], [9.841, 3.925, 6.889], [5.403, 5.129, 13.126], [9.53, 7.04, 14.864], [9.527, 3.307, 11.04], [1.359, 10.039, 5.408], [8.41, 9.022, 7.356], [3.289, 8.158, 5.589], [5.456, 6.79, 6.385], [8.817, 5.778, 10.877], [3.045, 9.826, 7.601], [9.927, 9.384, 6.927], [4.545, 6.615, 9.98], [8.284, 3.799, 7.351], [2.748, 0.754, 11.908], [0.912, 9.524, 12.727], [10.483, 0.13, 6.054], [9.486, 6.953, 11.758], [7.74, 1.018, 5.936], [6.879, 6.454, 7.08], [4.402, 2.863, 6.096], [0.426, 1.409, 6.924], [0.266, 1.059, 11.104], [3.821, 6.833, 6.368], [3.861, 0.31, 5.325], [3.499, 9.297, 15.052], [5.144, 2.594, 12.995], [8.003, 7.577, 6.751], [0.567, 2.962, 7.315], [3.082, 6.84, 7.846], [0.364, 2.583, 10.494], [7.867, 2.301, 6.923], [8.279, 9.181, 8.948], [9.19, 0.723, 5.182], [6.716, 6.516, 8.699], [3.444, 5.372, 5.741], [4.472, 10.071, 8.375], [1.948, 3.514, 6.741], [8.323, 7.962, 15.509], [4.301, -0.014, 9.927], [2.856, 9.693, 5.971], [0.586, 7.115, 11.568], [6.992, 3.891, 11.372], [3.493, 5.823, 9.028], [6.461, 8.329, 10.669], [5.522, 3.908, 12.075], [8.104, 3.951, 8.942], [0.556, 2.949, 8.933], [3.469, 4.04, 6.691], [2.727, 8.73, 11.102], [7.447, 10.14, 6.718], [9.177, 6.698, 13.331], [2.813, 4.283, 11.168], [4.708, 9.817, 12.536], [4.77, 9.132, 14.006], [2.503, 7.328, 13.329], [3.98, 4.497, 8.196], [5.157, 0.792, 7.549], [2.34, 5.355, 10.051], [7.706, 0.228, 11.004], [3.664, 10.046, 11.335], [7.414, 4.981, 6.655], [7.834, 9.209, 10.499], [8.894, 8.395, 11.389], [6.285, 1.639, 18.881], [7.646, -0.003, 18.967], [4.41, 6.816, 17.916], [0.038, 3.378, 17.292], [1.146, 8.073, 19.81], [4.641, 5.305, 19.425], [-0.85, 5.56, 15.619], [2.073, 0.203, 16.805], [8.726, 5.235, 19.07], [7.935, 2.851, 19.77], [1.231, 9.32, 23.364], [4.583, 8.11, 19.754], [1.229, 2.636, 21.838], [1.291, 1.666, 17.916], [4.728, 7.885, 21.844], [1.186, 8.78, 16.587], [2.979, 6.482, 21.358], [2.67, 4.567, 15.124], [8.23, 9.316, 23.369], [6.478, 9.004, 21.551], [1.228, 1.26, 23.311], [2.674, 3.078, 17.721], [3.003, 8.452, 17.678], [2.981, -0.029, 22.936], [-0.252, 6.735, 19.166], [6.582, 4.813, 19.394], [1.229, 6.511, 23.314], [-0.521, 9.004, 21.548], [-0.518, 6.483, 21.357], [2.791, 5.693, 17.913], [-0.521, 3.754, 21.546], [4.729, 2.637, 21.838], [6.48, -0.03, 22.937], [1.227, 4.069, 23.365], [6.477, 6.484, 21.358], [-0.483, 9.513, 17.474], [2.978, 1.233, 21.354], [6.48, 5.22, 22.937], [-0.518, 1.232, 21.353], [8.229, 2.636, 21.838], [6.477, 6.508, 18.347], [4.73, 4.065, 23.368], [4.914, 2.823, 19.74], [2.979, 5.22, 22.939], [6.48, 1.232, 21.354], [3.792, 5.97, 14.0], [-0.52, 5.22, 22.936], [8.23, 6.507, 23.311], [-0.76, 10.147, 19.355], [2.98, 3.754, 21.55], [1.274, 2.723, 19.789], [8.229, 7.886, 21.842], [0.831, 5.056, 19.35], [2.982, 9.006, 21.547], [8.229, 1.256, 23.307], [-0.683, 1.48, 18.588], [1.23, 7.887, 21.841], [3.014, 9.508, 19.4], [-0.52, -0.029, 22.934], [4.635, 6.186, 16.033], [2.898, 4.23, 19.279], [0.571, 7.002, 17.391], [4.729, 9.314, 23.372], [6.599, 3.619, 17.739], [8.23, 4.067, 23.366], [1.302, 0.083, 19.326], [4.298, -0.007, 16.484], [5.118, 7.591, 13.808], [-0.627, 3.502, 19.201], [4.73, 1.254, 23.306], [6.48, 3.754, 21.548], [4.726, 6.506, 23.313], [6.516, 6.935, 15.514], [5.908, 9.964, 14.862], [1.141, 1.58, 13.68], [8.095, 0.604, 12.922], [4.009, 1.603, 15.408], [7.585, 10.017, 16.249], [8.079, 4.409, 16.401], [8.274, 1.068, 14.885], [4.403, 0.245, 18.71], [1.273, 4.987, 16.589], [2.814, 4.677, 12.713], [6.189, 1.073, 16.97], [6.613, 8.57, 19.136], [6.157, 2.253, 14.872], [8.657, 8.112, 19.684], [5.825, 8.869, 17.209], [0.378, 7.933, 15.004], [2.94, 2.688, 13.952]]}, "run_times": ["melt and quench of 2 cells with the learned potential PET-MAD, 64 runs (162 atoms): 2,066 to 5,110 s each on 4 vCPUs (AMD EPYC, Intel Xeon).", "r²SCAN relaxation in VASP, 114 runs (162 atoms): 1,235 to 19,064 s each on 16 vCPUs (AMD EPYC, Intel Xeon).", "HSE06 single point in VASP, 3 runs (162 atoms): 1,603 to 1,974 s each on 16 vCPUs (AMD EPYC)."]}